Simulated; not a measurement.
{"property": "binding energies and charge levels of a defect pair", "host": "β-Ga₂O₃", "formula": "Ga2O3", "space_group": "C2/m", "defect": "Al on a site of Ga next to Zr on a site of Ga", "symbol": "Al_Ga–Zr_Ga", "method": "The defects' values and the gaps are calculated by DFT, and not measured. The main ones are the hybrid HSE06's, with PBE0's and r²SCAN's beside them where those were obtained. The program is the DFT code, a plane-wave PAW code, at 420 eV, with one mean-value k-point in each supercell. In every functional the cell is held at r²SCAN's lattice, and the host's sites and the distances between them are r²SCAN's. At each charge r²SCAN relaxed many starts in the small cell (sites, bonds made or broken, spins and random moves), and the best of those in the main cell. HSE06 then relaxed the best few at the charges that might be stable, with further starts where a carrier might settle on one atom. PBE0, whose gap is wider, relaxed HSE06's lowest states again. Charged cells have Kumagai and Oba's correction (Phys. Rev. B 89, 195205), by our own code, with the static permittivity. Band edges are the perfect crystal's in the same functional, a hybrid's from a coarse mesh plus r²SCAN's change to a fine one, and they aren't shifted to the measured gap. As a check of the size, r²SCAN's lowest structures were relaxed again in the large cell. There is no spin–orbit coupling, dispersion term or vibrational energy. Each run's spin is collinear and fixed. Open shells with no net spin were tried only on dangling bonds in a covalent crystal, or where some moments had turned over by themselves. Holes on separate anions were mostly tried only with parallel spins, so their net spin is undecided.", "known_error": "Against 60 measured levels of pairs, most of them in Si and none a deep one in an oxide, this method's HSE06 missed by 0.09 eV on average and by at most 0.42, so close levels or spins may be in the wrong order, and 14 of the 60 came out metastable or at or beyond a band's edge. Against 18 measured binding energies HSE06 missed by 0.21 eV on average and by at most 0.74, nearly always binding too strongly. Other functionals' values weren't checked against measurements. Levels in wide-gap oxides and nitrides are probably less sure, since they move with the share of exact exchange. The large cell moved about 95% of r²SCAN's levels and bindings by 0.09 eV or less, though it tends to move a layered host's further. Searching 61 defects again, with three times the random moves, found a lower state in HSE06 for 5 of them, by 0.2 to 0.5 eV, and at 7 of 183 stable charges.", "definitions": "The two parts are nearest neighbours of their kinds of site, and an interstitial lies beside its partner or on an atom beside it. A binding energy is the separate parts' energy less the pair's, so it's positive where they attract. At a fixed charge the parts share it in the cheapest way that their counted states allow, which may leave a hole (h⁺) or an electron (e⁻) to the crystal. At a given Fermi level each has its own stable charge, and electrons come and go at that level. A neutral defect is the lowest of its neutral state and its charged ones with their carriers given to the crystal, at the band's edge or self-trapped. Each charge has the lowest sites, shape and spin that were found for it, so a level may join states on unlike sites. Levels are thermodynamic. Stable charges, structures and unlabelled values are HSE06's. A level at or just beyond an edge is of a localised state, and may lie inside the real gap, above all where HSE06's is too narrow. Another functional's values are for the same charges, from its own valence band, and may lie outside its own gap. They're left out where no such state was obtained in it, or its lowest isn't counted. A state isn't counted if a carrier has over 30% of its weight spread on the far half of the atoms, so shallow, hydrogen-like levels are missing, and such a donor or acceptor shows as charged across the gap. Nor is one in which the host breaks down at an extreme charge, by joining its anions with more holes than the parts bring or by further atoms leaving their sites, though most that have a milder charge's shape do count, as do most pairs with v_O at +2. Such states weren't searched in full. A state's energy is its cell's less the perfect cell's, with its electrons exchanged at the valence band's top and no reservoir for its atoms. Its nearest atoms are in Å from its middle. An atom's moment is the spin in its share of the cell, which can be a neighbour's dangling bond's. A small v is a vacancy.", "band_gap_eV": {"HSE06": 4.18, "PBE0": 4.9, "r2SCAN": 3.03}, "binding_energies": {"at_fixed_charge": [{"reaction": "Al_Ga(0) + Zr_Ga(+1) → Al_Ga–Zr_Ga(+1)", "binding_eV": {"HSE06": 0.03, "PBE0": 0.03, "r2SCAN": 0.04, "r2SCAN_in_the_large_cell": 0.03}}], "by_fermi_level_in_HSE06": [{"fermi_level": "the host's own trapped hole's", "reaction": "Al_Ga(0) + Zr_Ga(+1) → Al_Ga–Zr_Ga(+1)", "binding_eV": {"HSE06": 0.03}}, {"fermi_level": "mid-gap", "reaction": "Al_Ga(0) + Zr_Ga(+1) → Al_Ga–Zr_Ga(+1)", "binding_eV": {"HSE06": 0.03}}, {"fermi_level": "the conduction band's bottom", "reaction": "Al_Ga(0) + Zr_Ga(+1) → Al_Ga–Zr_Ga(+1)", "binding_eV": {"HSE06": 0.03}}], "between_neutral_defects_in_HSE06": {"binding_eV": {"HSE06": 0.03}, "with_their_carriers_in_the_crystal": ["Al_Ga–Zr_Ga(+1)", "Zr_Ga(+1)"]}}, "stable_charges_in_HSE06": [1], "charge_transition_levels": [], "parts_alone": {"Al_Ga": {"stable_charges_in_HSE06": [0], "charge_transition_levels": []}, "Zr_Ga": {"stable_charges_in_HSE06": [1], "charge_transition_levels": []}}, "states": [{"method": "HSE06", "charge": 1, "stable_for_fermi_levels_eV": [0.0, 4.18], "net_spin_μB": 0, "structure": "One Al lies on a 6-fold site of Ga, with 6 O at 1.86 to 2.05 Å. One Zr lies on a 6-fold site of Ga, with 6 O at 2.02 to 2.18 Å. Those two atoms are 3.11 Å apart.", "energy_eV": {"HSE06": 2833.077}, "of_which_Kumagai_Oba_correction_eV": 0.205, "nearest_atoms": ["Al 0.00 1.55 0.06", "Zr 0.00 -1.55 -0.06", "O 0.32 2.97 -1.10", "O -1.86 1.47 -0.29", "O 0.32 0.11 -1.16", "O -0.17 2.95 1.42", "O 1.85 1.47 0.68", "O 0.36 -3.18 -1.20", "O -2.01 -1.57 -0.33", "O -0.16 0.03 1.43", "O 1.97 -1.56 0.70", "O -0.15 -3.10 1.46"], "next_state_found": {"method": "HSE06", "higher_by_eV": {"HSE06": 0.11}, "net_spin_μB": 0, "structure": "One Al lies on a 4-fold site of Ga, with 4 O at 1.75 to 1.78 Å. One Zr lies on a 6-fold site of Ga, with 6 O at 2.01 to 2.18 Å. Those two atoms are 3.30 Å apart."}}], "search": {"charges_tried": [-1, 0, 1], "r2SCAN_relaxations_in_the_small_cell": 247, "r2SCAN_relaxations_in_the_main_cell": 11, "HSE06_relaxations": 3}, "host_crystal": {"lattice": "relaxed in r²SCAN", "primitive_cell_Å": ["0.0000 3.0389 0.0000", "-1.3883 0.0000 5.6397", "6.1273 -1.5195 0.0024"], "atoms_Å": ["Ga 0.7000 0.0000 1.6630", "Ga 4.0390 1.5195 3.9792", "Ga 3.9246 0.0000 1.0480", "Ga 0.8144 1.5195 4.5941", "O 1.1667 0.0000 3.4363", "O 3.5723 1.5195 2.2059", "O 2.0360 0.0000 0.3591", "O 2.7030 1.5195 5.2830", "O 5.0319 0.0000 4.2674", "O -0.2929 1.5195 1.3748"], "static_permittivity_in_r2SCAN_xx_yy_zz": [10.2, 10.4, 12.2], "supercells": {"small": {"atoms": 80, "nearest_image_Å": 9.5}, "main": {"atoms": 170, "nearest_image_Å": 12.6, "matrix": [[-2, -2, -1], [-4, 1, 0], [1, -1, -2]], "k_point": [0.23, -0.188, -0.083]}, "large": {"atoms": 340, "nearest_image_Å": 16.3}}}, "notes_on_the_results": {"notes_with_values_in_HSE06_unless_they_name_another_method": ["In HSE06 the host traps a hole by itself, 0.24 eV from the band's edge, so a further one that a defect holds no more than 0.05 eV deeper isn't counted."]}, "run_times": ["search of many r²SCAN relaxations, four at a time, in the small cell, 6 runs (80 atoms): 776 to 2,240 s each on 16 vCPUs (AMD EPYC).", "r²SCAN relaxation, in the main cell, 12 runs: 52 to 148 s each on 8 vCPUs (AMD EPYC).", "HSE06 band edges, in the primitive cell (10 atoms): 16 s on 32 vCPUs (AMD EPYC).", "r²SCAN band edges, in the primitive cell, 2 runs (10 atoms): 4 to 44 s each on 32 vCPUs (AMD EPYC).", "HSE06 relaxation, in the main cell, 4 runs: 7 s each on one H100.", "r²SCAN relaxation, in the large cell: 58 s on 32 vCPUs (AMD EPYC).", "r²SCAN relaxation, in the large cell: 6 s on one H100.", "PBE0 relaxation, in the main cell, 2 runs: 6 to 7 s each on one H100.", "PBE0 band edges, in the primitive cell (10 atoms): 13 s on 32 vCPUs (AMD EPYC)."]}